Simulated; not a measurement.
{"formula": "MoAl4", "space_group": "Cm", "property": "relaxed structure and formation energy", "method": {"name": "r²SCAN", "program": "dft", "known_error": "On alloys and other crystals with few anions or none in our tests, it missed measured formation enthalpies by 0.05 eV per atom and volumes by 1.5% on average."}, "notes": ["A learned potential took the relaxation's first steps, and DFT finished it. No distortion of lower symmetry was looked for, except any that an order of spins or orbitals brings, so the crystal may be unstable against one.", "The hull is built from a list of measured and predicted phases of these elements, in the same method. Most of those were relaxed by a learned potential and then loosely by DFT, which in a few left the potential's cell as it was.", "In our tests the cohesive energies of 22 transition metals missed by 0.4 eV per atom on average, and a compound carries its elements' errors in proportion.", "The states at the Fermi level are averaged over about 0.1 eV.", "A label such as Mo1 counts that element's sites, in the structure's order.", "The formation energy is relative to bcc Mo and fcc Al.", "Our list of phases has no other structure of this formula, so none was compared."], "structure": {"cell": {"a": 5.239, "b": 17.703, "c": 5.194, "beta": 99.67}, "sites": [["Mo", "2a", 0, 0, 0], ["Mo", "4b", 0.1579, 0.3629, 0.6616], ["Al", "2a", 0.4883, 0, 0.8419], ["Al", "2a", 0.8433, 0, 0.4811], ["Al", "4b", 0.171, 0.1176, 0.7743], ["Al", "4b", 0.2924, 0.2336, 0.4127], ["Al", "4b", 0.3147, 0.3755, 0.1841], ["Al", "4b", 0.3353, 0.0768, 0.302], ["Al", "4b", 0.4655, 0.2492, 0.9204]], "relaxed_in": "r²SCAN", "before_relaxation": {"source": "a calculated one from the Materials Project", "space_group": "Cm", "cell": {"a": 5.277, "b": 17.842, "c": 5.238, "beta": 99.98}, "sites": [["Mo", "2a", 0, 0, 0], ["Mo", "4b", 0.1578, 0.3626, 0.6589], ["Al", "2a", 0.489, 0, 0.8437], ["Al", "2a", 0.8441, 0, 0.4824], ["Al", "4b", 0.1725, 0.1178, 0.7767], ["Al", "4b", 0.3014, 0.2352, 0.4077], ["Al", "4b", 0.3049, 0.3771, 0.1805], ["Al", "4b", 0.3286, 0.0769, 0.3063], ["Al", "4b", 0.4649, 0.2498, 0.9172]]}}, "values": {"formation_energy_eV_per_atom": -0.258, "energy_above_hull_meV_per_atom": 44, "cohesive_energy_eV_per_atom": 4.26, "band_gap_eV": 0.0, "states_at_fermi_level_per_eV_per_atom": 0.37, "unenhanced_sommerfeld_coefficient_mJ_per_K2_per_mol_of_atoms": 0.87, "density_g_per_cm3": 4.28, "volume_Å3_per_atom": 15.83, "magnetic_order": "none", "dimensions_of_bonding": 3, "is_polar": true, "nearest_neighbours_Å": {"Mo–Al": 2.53, "Al–Al": 2.62}, "neighbours": {"Mo1": "10 Al at 2.54 to 2.82 Å and 2 Mo at 3.34 Å", "Mo2": "11 Al at 2.53 to 2.83 Å and 1 Mo at 3.34 Å", "Al1 and Al2": "9 Al at 2.65 to 3.19 Å and 4 Mo at 2.67 to 2.83 Å", "Al3": "3 Mo (1 at 2.62, 1 at 2.68 and 1 at 2.73 Å) and 9 Al at 2.65 to 3.31 Å", "Al4": "9 Al at 2.66 to 3.23 Å and 2 Mo at 2.73 and 2.78 Å", "Al5": "3 Mo (1 at 2.65, 1 at 2.71 and 1 at 2.75 Å) and 10 Al at 2.68 to 3.31 Å", "Al6": "2 Mo at 2.53 and 2.54 Å and 10 Al at 2.72 to 3.19 Å [distorted icosahedron]", "Al7": "9 Al at 2.62 to 3.04 Å and 2 Mo at 2.69 and 2.78 Å"}, "lowest_mixture_of_other_formulas": [{"formula": "MoAl5", "space_group": "P6_322", "share_of_atoms": 0.6, "formation_energy_eV_per_atom": -0.266, "structure_is_from": "the Materials Project"}, {"formula": "MoAl3", "space_group": "C2/m", "share_of_atoms": 0.4, "formation_energy_eV_per_atom": -0.355, "structure_is_from": "the Materials Project"}], "energy_above_that_mixture_meV_per_atom": 44}, "measured": ["Measured: density 4.287 g/cm³ (X-ray)."], "notes_on_the_results": {"notes": ["The relaxed crystal is itself among the listed phases, one from the Materials Project, and the Materials Project or the COD lists a sample in its space group.", "No lower state came from starting with parallel or opposed spins."]}, "run_times": {"relaxation_and_ground_state": ["r²SCAN single point, 4 runs (15 atoms): from 16 s (162 k-points, light settings) to 46 s (40 k-points, spin-polarised) on 4 vCPUs, summing to 2.2 min.", "r²SCAN single point, 9 runs: from 6 s (15 atoms, 192 k-points, light settings) to 3.4 min (30 atoms, 96 k-points, spin-polarised, light settings) on 16 vCPUs, summing to 8.4 min.", "r²SCAN relaxation (15 atoms, 216 k-points, 6 steps): 1.9 min on 16 vCPUs (Intel Xeon).", "r²SCAN single point with band energies (15 atoms, 224 k-points, bands at 346 k-points): 30 s on 16 vCPUs (AMD EPYC).", "Together these used 3.1 vCPU-hours."]}}